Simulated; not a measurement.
{"formula": "Ba2Sr3As4", "space_group": "P2_1/c", "property": "point defect", "of": {"defect": "Sn on As's site", "site": ["As", "4e", 0.003, 0.1085, 0.6097]}, "method": {"name": "HSE06 supercell at one k-point, with the atoms held where r²SCAN+rVV10 left them after a search in PBEsol, and corrected for its size", "program": "VASP 6.6.1, with our DFT code for the band gap and the permittivities, and pydefect 0.10.1 for the correction", "known_error": "Only two deep acceptors' levels were checked, which were 0.06 and 0.13 eV deeper than measured."}, "notes": ["Only the nearest neighbours are listed, so longer bonds may be left out."], "caution": "Some of these results are doubtful; see the notes after them.", "values": {"host_band_gap_eV": 1.29, "stable_charges": null, "transition_levels": [{"charges": "+1/-1", "above_valence_band_eV": null, "below_conduction_band_eV": null}]}, "structure": {"cell": {"a": 8.911, "b": 8.352, "c": 8.284, "beta": 114.13}, "sites": [["Ba", "4e", 0.3058, 0.1785, 0.4529], ["Sr", "2a", 0, 0, 0], ["Sr", "4e", 0.2854, 0.6516, 0.288], ["As", "4e", 0.003, 0.1085, 0.6097], ["As", "4e", 0.3954, 0.5349, 0.6785]], "relaxed_in": "r²SCAN+rVV10", "starting_structure": "a guess, made by putting other elements into another crystal's structure, and relaxing or resizing it with learned potentials"}, "ground_state": {"method": "r²SCAN+rVV10", "program": "our DFT code", "energy_above_hull_meV_per_atom": 0, "magnetic_order": "none"}, "notes_on_the_results": {"notes": ["Charges from +3 to −1 were calculated, in a supercell of 54 atoms whose images lie 11.8 Å apart. There, at one k-point, VASP relaxed 14 defect structures with PBEsol, and then, with r²SCAN+rVV10, the best at each charge that the defect held. A relaxation stops, often at its first step in the second functional, once it is predicted to gain under 4 meV more in the first or 8 meV in the second, and that gain is counted. One that runs out of steps may have up to 50 meV left. The size correction (after Kumagai and Oba) uses a static permittivity of 18 to 21 by axis. Of two sites it is on the one that is lowest at a charge of −1, by 1.16 eV in PBEsol. Its other charges were started only there, and on another site its levels may differ.", "VASP then ran HSE06 on three of the defect's structures and on the perfect cell, with the atoms held. Those are the states that were stable in r²SCAN or might become so, and the hybrid hasn't tested any other charge. The valence-band top is the perfect cell's highest level, moved by r²SCAN's step from its k-point to the true top, and the gap of 1.3 eV is HSE06's by our DFT code.", "As the Fermi level rises through the gap, the defect's charge seems to go from +1 to −1. (+1/−1) isn't settled: at a charge of 0, its hole might trap itself in so polar a crystal, and no distortion that would trap it was calculated. Whatever that state's energy, the charges +1 and −1 cross 0.31 eV above the valence-band top and 0.98 eV below the conduction-band bottom, so the acceptor level is at least that deep. The charge of +1 may not be stable at all, since the state at a charge of 0 may lie lower.", "Counting from the valence-band top, the study from r²SCAN+rVV10's energies, in the same gap, has (+1/−1) unsettled at 0.36 eV. Not all of that study's levels are settled.", "At a charge of −1, it has 1 As at 2.75 Å and 2 Sr at 3.26 to 3.29 Å, where As had 1 As at 2.55 Å and 2 Sr at 3.19 to 3.27 Å. At a charge of +1, it has 1 As at 2.69 Å, where As had 1 As at 2.55 Å.", "The remaining notes are on the crystal's structure and ground state.", "At its size, the gap in r²SCAN+rVV10 is typically 20 to 40% too narrow, by our tests, and can be under half the real one."]}, "run_times": {"this_property": ["Our DFT code, r²SCAN single point (18 atoms, 16 k-points): 13 s on 4 vCPUs (Intel Xeon).", "Our DFT code, r²SCAN single point (18 atoms, 72 k-points): 20 s on 16 vCPUs (Intel Xeon).", "Our DFT code, r²SCAN single point with band energies, 4 runs (18 atoms, 16 k-points): from 10 s (bands at 20 k-points) to 20 s (bands at 55 k-points) on 16 vCPUs (Intel Xeon), summing to 61 s.", "Our DFT code, r²SCAN single point with band energies, 3 runs (18 atoms): from 24 s (16 k-points, bands at 5 k-points) to 43 s (36 k-points, bands at 4 k-points) on 4 vCPUs (Intel Xeon), summing to 92 s.", "Our DFT code, HSE06 single point with band energies (18 atoms, 36 k-points, bands at 7 k-points): 10 min on 32 vCPUs (Intel Xeon).", "Our DFT code, r²SCAN DFPT Γ-point phonons, permittivity and Born charges with their ground state (18 atoms, 40 k-points, 192-point k-mesh for the field's response in a reduced basis): 27 min on 16 vCPUs (Intel Xeon).", "pydefect, finite-size charge corrections, 19 runs: 2 to 3 s each on 4 vCPUs (AMD EPYC), summing to 41 s.", "Its runs, timed or not, include those on the perfect crystal, and the semilocal search for the defect's structures."]}}